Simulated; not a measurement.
{"formula": "SrPdCuSb2", "space_group": "P4/nmm", "property": "Bader charges", "method": {"name": "r²SCAN, with Bader's analysis of the density", "program": "our DFT code", "known_error": "In our tests on over 100 crystals, our DFT code's and VASP's mean charges of an element differed by 0.01 e in the median, and by about 0.3 e at most, in perchlorates, where our DFT code's match a calculation with all the electrons."}, "notes": ["Sites are numbered by element in the order of the structure's list, and are given only where an element's atoms differ by 0.05 e or more.", "A Bader charge is not an oxidation state: in a salt it's usually smaller, and in an alloy it also counts how the atoms share the space.", "Our own script averages the atoms' charges, and gives any maximum of the density on a bond between two like atoms of a non-metal or metalloid to those atoms.", "Electrons between the atoms, as in an electride, count as an atom's unless the density has a maximum there.", "The values leave out spin–orbit coupling."], "structure": {"origin_choice": 2, "cell": {"a": 4.572, "c": 11.008}, "sites": [["Sr", "2c", 0.25, 0.25, 0.2397], ["Pd", "2c", 0.25, 0.25, 0.6318], ["Cu", "2a", 0.75, 0.25, 0], ["Sb", "2b", 0.75, 0.25, 0.5], ["Sb", "2c", 0.25, 0.25, 0.8743]], "relaxed_in": "r²SCAN", "starting_structure": "a calculated one, made by putting other elements into a structure from the Materials Project or the Crystallography Open Database and relaxing it with the learned potential PET-OMat"}, "values": {"mean_charges_e": {"Sr": 1.44, "Pd": -0.75, "Cu": -0.08, "Sb": -0.3}, "charges_of_unlike_sites_e": {"Sb1": 0.04, "Sb2": -0.64}, "mean_basin_volumes_Å3": {"Sr": 19.6, "Pd": 22.9, "Cu": 16.9, "Sb": 27.8}}, "ground_state": {"method": "r²SCAN", "program": "our DFT code", "energy_above_hull_meV_per_atom": 10, "magnetic_order": "none"}, "run_times": {"this_property": ["Our DFT code, r²SCAN single point with Bader charges (10 atoms, 384 k-points): 33 s on 4 vCPUs (AMD EPYC)."]}}